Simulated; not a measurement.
{"formula": "Fe2Ni3", "space_group": "R-3m", "property": "magnetic moments under pressure", "method": {"name": "r²SCAN, from cells of slightly less and more volume with the shape and atoms relaxed, at 0 K", "program": "dft", "known_error": "In our tests of r²SCAN on three strongly magnetic metals, the net moment's fall with pressure was within 12% of the measured one in two of them, but three times too small in YFe₂, and in 29 crystals whose d ln m/d ln V was 1 or more, another meta-GGA found no magnetic order in half, and typically differed by a factor of two in the rest."}, "notes": ["The remaining notes are on the crystal's structure and ground state.", "r²SCAN puts the magnetic metals Cr, Fe and Co too low in energy beside many of their compounds, so one that has been made can seem unstable, most of all where that element is among its competing phases.", "r²SCAN can give a metal moments that are too large, or that the real one lacks, and can choose the wrong order."], "structure": {"cell": {"a": 2.501, "c": 30.642}, "sites": [["Fe", "6c", 0, 0, 0.4005], ["Ni", "3a", 0, 0, 0], ["Ni", "6c", 0, 0, 0.2]], "relaxed_in": "r²SCAN", "starting_structure": "a calculated one from the Alexandria database"}, "values": {"log_moment_slope_with_log_volume": 0.55, "hydrostatic_bulk_modulus_GPa": 195}, "ground_state": {"method": "r²SCAN", "program": "dft", "energy_above_hull_meV_per_atom": 105, "magnetic_order": "ferromagnetic"}, "notes_on_the_results": {"notes": ["With 2% less and more volume (steps of 0.02 in ln V), and the shape and atoms relaxed, in the same magnetic order, the pressure changes by +4.05 and −3.75 GPa, which is a bulk modulus of 195 GPa. Each 1% of volume changes a by 0.35% and c by 0.30%.", "The integral of the spin density's size, which is 1.77 μB per atom, changes by −1.19% when squeezed and by +1.01% when stretched, so d ln m/d ln V is 0.55. The net moment changes by −0.080 and +0.062 μB per formula unit.", "The remaining notes are on the crystal's structure and ground state.", "Another structure of this formula, one from Alexandria in space group C2/m, lies 63 meV per atom below the crystal."]}, "run_times": {"this_property": ["r²SCAN relaxation in a fixed cell, 5 runs (5 atoms, 1,600 k-points, spin-polarised): from 8 s to 15 s (both of those: 1 step) on 16 vCPUs, summing to 58 s."]}}